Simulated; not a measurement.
{"formula": "GeSe2", "space_group": "Ibam", "property": "surface energy and band edges", "of": {"face": "(1 0 0)", "termination": "Se, with Ge at 1.35 Å beneath it as cut"}, "method": {"name": "r²SCAN+rVV10 on a slab, with HSE06 for the band edges that are marked so", "program": "dft", "known_error": "In our tests on ten faces, ionisation energies were on average 0.4 eV off in HSE06 and 0.8 in r²SCAN, and up to 1.1 and 1.7 too low (MgO), and seven faces' affinities 0.3 and 0.4 eV off on average, and up to 0.9 and 1.2; the surface energy is untested."}, "notes": ["Layers, chains or molecules can stay where the learned potential left them, with forces under the limit, so the outer atoms' moves are unsure.", "The cut breaks no bond between nearest neighbours.", "The slab is bare and stoichiometric. A learned potential (PET-OMat) chose its cut and starting positions, from which r²SCAN+rVV10 relaxed it, with its middle held. A reconstruction may have been missed.", "The remaining notes are on the crystal's structure and ground state.", "The gap in r²SCAN+rVV10 is typically 20 to 30% too narrow, by our tests."], "caution": "The crystal's structure or ground state is in some doubt; see the notes after the results.", "structure": {"cell": {"a": 6.254, "b": 9.082, "c": 6.135}, "sites": [["Ge", "4a", 0, 0, 0.25], ["Se", "8j", 0.2165, 0.1319, 0]], "relaxed_in": "r²SCAN+rVV10", "starting_structure": "a calculated one from the Alexandria database", "slab": {"atoms": 42, "thickness_A": 21.9, "surface_cell": {"a": 6.13, "b": 9.08, "gamma": 90.0}}}, "values": {"surface_energy_J_per_m2": 0.15, "ionisation_energy_eV": 6.0, "electron_affinity_eV": 4.85, "ionisation_energy_hse06_eV": 6.33, "electron_affinity_hse06_eV": 4.54, "gap_at_face_eV": 1.15, "tensile_surface_stress_averaged_over_directions_N_per_m": 0.0, "outer_atoms_move_out_from_slab_middle_A": {"Se": 0.07}}, "ground_state": {"method": "r²SCAN+rVV10", "program": "dft", "energy_above_hull_meV_per_atom": 40, "magnetic_order": "none"}, "notes_on_the_results": {"notes": ["The remaining notes are on the crystal's structure and ground state.", "The crystal lies 40 meV per atom above another structure of this formula, one from the Materials Project in space group I-42d, whose strongest bonds, judged by their lengths, form a three-dimensional network."]}, "run_times": {"this_property": ["The learned potential PET-OMat, first guess at the structure, which DFT may not use (6 atoms): 12 s on 4 vCPUs (AMD EPYC).", "The learned potential PET-OMat, screening and relaxations of candidate slabs, 3 runs (at most 128 atoms): from 31 s (1 face) to 3.0 min (13 faces) on 16 vCPUs, summing to 4.3 min.", "r²SCAN+rVV10 relaxation in a fixed cell, 6 runs (cell with vacuum): from 14 s (18 atoms, 9 k-points, 4 steps) to 27 s (42 atoms, 6 k-points, 2 steps) on 16 vCPUs (Intel Xeon), summing to 1.8 min.", "r²SCAN+rVV10 single point, 8 runs: from 10 s (6 atoms, 96 k-points) to 49 s (24 atoms, 16 k-points, cell with vacuum) on 4 vCPUs (Intel Xeon), summing to 3.5 min.", "r²SCAN+rVV10 single point, 4 runs (cell with vacuum): from 17 s (30 atoms, 12 k-points) to 32 s (42 atoms, 12 k-points) on 16 vCPUs (Intel Xeon), summing to 95 s.", "r²SCAN+rVV10 single point with band energies, 3 runs (cell with vacuum): from 24 s (24 atoms, 16 k-points, bands at 13 k-points) to 53 s (36 atoms, 16 k-points, bands at 16 k-points) on 16 vCPUs (Intel Xeon), summing to 2.1 min.", "r²SCAN+rVV10 single point with band energies, 2 runs (6 atoms, bands at 1 k-point): 6 s (48 k-points) and 7 s (108 k-points) on 4 vCPUs (Intel Xeon).", "HSE06 single point with band energies (6 atoms, 108 k-points, bands at 1 k-point): 27 s on 16 vCPUs (Intel Xeon).", "HSE06 single point, 3 runs (4 k-points, cell with vacuum): from 34 s (18 atoms) to 84 s (30 atoms) on 16 vCPUs (Intel Xeon), summing to 2.8 min.", "Together these used 3.7 vCPU-hours.", "These runs were for 3 cuts of its faces together."]}}